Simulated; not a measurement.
{"material": "amorphous SiO₂/largely crystalline HfO₂ with an oxide layer of 50% Li and 50% Sc", "family": "dipole layers between amorphous silica and largely crystalline hafnia", "design": {"dopant": "Sc", "codopant": "Li", "share": 50}, "added_cations_1e14_per_cm2": {"Li": 3.63, "Sc": 3.63}, "method": "Learned potentials made this structure. NEP89 quenched the two films, and PET-MAD relaxed them, and then, with every mass set to 25 u, melted the middle of the stack at 5000 K, held it at 3200 K for 4.5 ps, cooled it to 1400 K in 9 ps and then to 100 K, and relaxed it. r²SCAN at 500 eV (PAW, Γ point, dipole correction) then relaxed it for up to 12 steps, towards 0.12 eV/Å. Atoms tagged 0 stayed where the potentials put them, and those tagged 2 moved as one body. The undoped stacks' and crystalline oxides' values were calculated beforehand in the DFT code, with the same PAW files. A threshold shift is the vacuum step of a blank, which is the same stack with a layer of HfO₂, less this stack's.", "check_against_measurements": "This method missed its check: for six elements, differences between mean shifts were 0.32 V off, where 0.25 was allowed and predicting no change gives 0.44. That supports a large change's direction, and not its size. The other quantities are unchecked. No measured shift was compared for Li. Measured with Sc alone, in other stacks: −0.05 V for a whole film of its oxide, with fixed charge taken out (Adachi et al., ECS Transactions 11(4), 157, 2007).", "limits": "There is no silicon channel, gate metal or fixed charge, and the layer was put at the interface by hand. The potentials have no explicit long-range electrostatics. PET-MAD's energies favour large dipoles more than r²SCAN's do, so it probably exaggerates differences between layers. The slab's free faces can set its gap. The melt's height is fixed by an assumed volume for each oxide, which the added thickness mostly repeats.", "note": "This is one small glass. Its step scatters from glass to glass by 0.6 to 1.2 V, depending on the layer, so only the mean of many is a prediction. A state's shares are as the DFT code divides it among the atoms, and another division would give other shares.", "zero_of_the_shifts": "The blank only adds HfO₂ to HfO₂, which should shift nothing, yet its vacuum step lies 0.26 ± 0.05 V from that of the stack with no layer, for an unknown cause. So the zero of these shifts is unsure by about that much, and those from the blank were mostly more negative than the measured ones.", "threshold_shift_of_all_cells_V": {"mean": -0.654, "standard_error": 0.082, "cells": 128, "mean_from_the_stack_with_no_layer": -0.389}, "r2SCAN": {"vacuum_step_hafnia_less_silica_eV": -0.451, "slab_gap_eV": 4.439, "highest_filled_state_shares": {"O": 0.95, "Si": 0.0, "Hf": 0.05, "Sc": 0.0, "Li": 0.0}, "lowest_empty_state_shares": {"O": 0.37, "Si": 0.0, "Hf": 0.51, "Sc": 0.12, "Li": 0.0}, "threshold_shift_V": -0.839, "largest_force_left_eV_per_angstrom": 0.116, "dopants": {"Li": {"effective_coordination_number": 3.19, "oxygen_bond_angstrom": 1.98, "share_of_its_oxygens_on_Si": 0.54, "share_of_its_oxygens_on_Hf": 0.62}, "Sc": {"effective_coordination_number": 4.83, "oxygen_bond_angstrom": 2.078, "share_of_its_oxygens_on_Si": 0.33, "share_of_its_oxygens_on_Hf": 0.72}}, "Si_O_Si_bridges": 42, "oxygens_on_one_Si": 12, "O_O_bonds": 0}, "structure_from_the_learned_potentials": {"cell_angstrom": [10.5, 10.5, 28.0], "elements": "O O O Si O Si Si Si Si O O O Si O O Si O O Si O Si O O Si O Si O Si O Si O O O O O Si O O Si O Si O O O O O O Si O O O O O O O Si O Si Si Si Si O Si O O O O O Si O O O O Hf O Hf Hf O O O O O O O O O Hf Hf O O O Hf O Hf O O O O Hf O Hf O O O Hf O Hf Hf O O O O Hf Hf Hf O Hf Hf O Hf O O O Hf Hf Hf O O O Hf O Hf O O O O O O O O Hf O O O O O O Sc O Li O O Li O Sc Sc Sc Li O Li", "tags": "1010011110010111110000110000100011111101010100100001000111101011010101002212212212222111212111222221221121112122122111121111221212211121211112221111111111111111", "positions_angstrom": [[2.549, 5.734, 10.329], [8.64, 5.703, 7.573], [2.151, 9.773, 9.153], [5.654, 4.928, 6.763], [6.681, 10.021, 8.872], [5.346, 0.313, 8.573], [2.527, 4.004, 12.822], [1.798, 6.492, 11.678], [1.62, 4.874, 9.269], [6.353, 4.644, 8.209], [8.553, 8.902, 7.454], [1.914, 2.746, 11.974], [1.719, 0.686, 8.554], [10.198, 3.68, 14.281], [7.394, 7.902, 9.778], [9.958, 8.649, 11.345], [4.697, 0.559, 10.056], [0.366, 9.623, 12.251], [2.967, 1.622, 5.984], [2.766, 3.223, 5.674], [8.082, 9.222, 8.952], [2.188, 3.916, 8.042], [6.1, 9.375, 11.651], [0.713, 2.612, 10.889], [8.873, 7.211, 5.425], [7.969, 4.474, 8.419], [9.904, 9.843, 5.413], [2.728, 4.519, 6.627], [9.688, 2.497, 11.452], [0.227, 0.651, 5.954], [0.451, 7.987, 6.795], [4.494, 1.259, 5.491], [7.315, 3.134, 12.429], [9.423, 9.422, 9.925], [8.175, 4.244, 10.009], [3.382, 8.84, 8.712], [1.223, 1.522, 9.829], [3.54, 10.123, 12.25], [8.563, 2.838, 6.032], [4.643, 5.214, 15.021], [8.208, 5.837, 6.002], [5.278, 2.754, 14.26], [2.876, 1.287, 7.579], [8.039, 4.847, 14.861], [8.455, 3.114, 7.645], [5.592, 3.574, 5.897], [1.442, 5.214, 12.631], [9.53, 8.482, 6.241], [0.432, 0.506, 7.57], [6.58, 5.996, 5.954], [1.726, 0.815, 5.292], [3.02, 7.265, 12.402], [4.114, 5.325, 6.888], [0.811, 6.047, 8.581], [7.326, 1.817, 5.616], [7.029, 8.01, 11.386], [4.158, 8.48, 10.115], [4.182, 3.683, 15.072], [4.61, 9.778, 11.127], [1.43, 6.865, 7.329], [9.46, 5.072, 13.926], [1.761, 5.754, 6.178], [8.561, 3.71, 11.513], [0.584, 4.01, 10.092], [8.563, 4.352, 5.346], [9.934, 0.404, 16.605], [5.712, 1.647, 7.73], [4.429, 9.687, 7.801], [5.797, 2.002, 6.159], [8.528, 8.209, 12.052], [2.737, 7.598, 7.959], [9.898, 2.016, 5.65], [8.251, 3.086, 20.894], [9.725, 10.085, 22.279], [6.068, 6.829, 11.979], [9.727, 3.085, 22.279], [1.888, 8.334, 21.176], [4.527, 4.897, 18.482], [0.521, 4.833, 22.646], [3.001, 6.584, 20.891], [4.51, 1.218, 18.27], [5.722, 6.586, 20.697], [8.58, 1.336, 22.707], [3.329, 4.835, 22.705], [8.249, 6.588, 20.895], [3.395, 0.011, 15.342], [5.504, 3.188, 18.376], [0.02, 2.078, 15.361], [0.52, 8.335, 22.65], [8.393, 1.605, 15.095], [5.721, 10.085, 20.698], [3.002, 1.2, 16.933], [1.02, 1.007, 14.145], [0.443, 10.057, 18.508], [0.474, 3.084, 20.691], [5.769, 1.334, 22.654], [3.003, 3.085, 20.891], [8.58, 8.337, 22.708], [4.475, 3.084, 22.281], [1.482, 8.564, 14.873], [7.138, 1.336, 21.183], [3.328, 1.336, 22.704], [10.103, 8.418, 17.743], [7.072, 4.771, 18.937], [7.14, 4.836, 21.181], [10.144, 6.421, 14.329], [5.808, 10.07, 18.603], [8.275, 1.419, 17.412], [0.472, 10.084, 20.692], [2.188, 6.893, 17.053], [0.472, 6.585, 20.692], [8.581, 4.838, 22.706], [6.481, 8.308, 16.048], [7.136, 8.336, 21.184], [1.89, 4.833, 21.176], [6.773, 8.351, 19.118], [0.464, 2.898, 18.59], [1.936, 9.943, 13.484], [1.616, 8.393, 19.211], [4.472, 10.084, 22.282], [1.77, 1.384, 18.996], [4.066, 3.076, 16.587], [9.796, 6.016, 17.165], [0.73, 6.744, 18.452], [1.889, 1.335, 21.175], [9.725, 6.585, 22.279], [9.651, 1.255, 18.92], [5.77, 4.834, 22.651], [3.996, 4.559, 12.391], [4.473, 6.584, 22.281], [5.724, 3.084, 20.697], [3.084, 8.54, 16.189], [0.49, 7.334, 11.174], [1.395, 4.762, 18.911], [3.327, 8.335, 22.703], [4.788, 8.676, 17.459], [0.52, 1.336, 22.647], [6.936, 1.387, 19.009], [6.987, 10.23, 16.929], [6.848, 3.075, 16.773], [7.208, 3.052, 14.523], [3.0, 10.085, 20.892], [8.249, 10.086, 20.895], [5.768, 8.335, 22.656], [8.259, 8.459, 15.224], [6.796, 6.568, 16.892], [2.707, 3.484, 14.364], [8.145, 4.968, 17.092], [2.084, 9.935, 17.334], [5.347, 3.238, 12.266], [9.066, 5.005, 12.342], [9.424, 3.192, 17.224], [2.95, 5.086, 17.535], [4.829, 7.968, 14.896], [10.058, 7.712, 15.744], [5.794, 6.459, 18.655], [4.629, 6.47, 13.439], [8.7, 10.23, 15.155], [1.424, 2.508, 16.753], [4.37, 6.602, 10.72]]}, "structure_after_r2SCAN": {"cell_angstrom": [10.5, 10.5, 28.0], "elements": "O O O Si O Si Si Si Si O O O Si O O Si O O Si O Si O O Si O Si O Si O Si O O O O O Si O O Si O Si O O O O O O Si O O O O O O O Si O Si Si Si Si O Si O O O O O Si O O O O Hf O Hf Hf O O O O O O O O O Hf Hf O O O Hf O Hf O O O O Hf O Hf O O O Hf O Hf Hf O O O O Hf Hf Hf O Hf Hf O Hf O O O Hf Hf Hf O O O Hf O Hf O O O O O O O O Hf O O O O O O Sc O Li O O Li O Sc Sc Sc Li O Li", "tags": "1010011110010111110000110000100011111101010100100001000111101011010101002212212212222111212111222221221121112122122111121111221212211121211112221111111111111111", "positions_angstrom": [[2.569, 5.725, 10.28], [8.64, 5.703, 7.573], [2.173, 9.776, 9.144], [5.654, 4.928, 6.763], [6.681, 10.021, 8.872], [5.35, 0.308, 8.557], [2.544, 4.033, 12.73], [1.825, 6.516, 11.614], [1.612, 4.867, 9.259], [6.353, 4.644, 8.209], [8.553, 8.902, 7.454], [1.94, 2.771, 11.893], [1.719, 0.686, 8.554], [10.285, 3.724, 14.16], [7.406, 7.878, 9.72], [9.978, 8.642, 11.308], [4.718, 0.554, 10.039], [0.374, 9.614, 12.214], [2.967, 1.622, 5.984], [2.766, 3.223, 5.674], [8.082, 9.222, 8.952], [2.188, 3.916, 8.042], [6.146, 9.341, 11.605], [0.701, 2.614, 10.862], [8.873, 7.211, 5.425], [7.969, 4.474, 8.419], [9.904, 9.843, 5.413], [2.728, 4.519, 6.627], [9.68, 2.47, 11.418], [0.227, 0.651, 5.954], [0.451, 7.987, 6.795], [4.494, 1.259, 5.491], [7.294, 3.129, 12.354], [9.415, 9.438, 9.912], [8.169, 4.221, 9.984], [3.397, 8.842, 8.691], [1.207, 1.51, 9.819], [3.593, 10.108, 12.192], [8.563, 2.838, 6.032], [4.774, 5.162, 14.894], [8.208, 5.837, 6.002], [5.243, 2.682, 14.123], [2.876, 1.287, 7.579], [8.071, 4.824, 14.726], [8.455, 3.114, 7.645], [5.592, 3.574, 5.897], [1.463, 5.24, 12.555], [9.53, 8.482, 6.241], [0.432, 0.506, 7.57], [6.58, 5.996, 5.954], [1.726, 0.815, 5.292], [3.057, 7.276, 12.325], [4.114, 5.325, 6.888], [0.811, 6.047, 8.581], [7.326, 1.817, 5.616], [7.061, 7.969, 11.328], [4.203, 8.467, 10.066], [4.208, 3.663, 14.944], [4.661, 9.752, 11.084], [1.43, 6.865, 7.329], [9.486, 5.08, 13.816], [1.761, 5.754, 6.178], [8.555, 3.684, 11.475], [0.556, 4.003, 10.053], [8.563, 4.352, 5.346], [9.95, 0.367, 16.388], [5.712, 1.647, 7.73], [4.434, 9.691, 7.769], [5.797, 2.002, 6.159], [8.554, 8.155, 11.989], [2.737, 7.598, 7.959], [9.898, 2.016, 5.65], [8.31, 3.064, 20.676], [9.784, 10.064, 22.06], [6.095, 6.782, 11.881], [9.786, 3.064, 22.06], [1.947, 8.313, 20.957], [4.563, 4.878, 18.325], [0.58, 4.812, 22.428], [3.06, 6.563, 20.672], [4.557, 1.189, 18.074], [5.781, 6.565, 20.479], [8.639, 1.315, 22.489], [3.388, 4.814, 22.487], [8.308, 6.567, 20.676], [3.412, -0.009, 15.155], [5.536, 3.176, 18.214], [0.031, 2.078, 15.176], [0.579, 8.314, 22.431], [8.413, 1.62, 14.901], [5.78, 10.064, 20.479], [3.03, 1.181, 16.766], [1.078, 1.058, 13.963], [0.488, 10.028, 18.306], [0.533, 3.063, 20.472], [5.828, 1.313, 22.436], [3.062, 3.064, 20.672], [8.639, 8.316, 22.489], [4.534, 3.062, 22.062], [1.508, 8.555, 14.752], [7.197, 1.315, 20.964], [3.386, 1.314, 22.486], [10.148, 8.394, 17.558], [7.105, 4.751, 18.732], [7.199, 4.815, 20.962], [10.147, 6.453, 14.169], [5.853, 10.06, 18.403], [8.319, 1.4, 17.228], [0.531, 10.062, 20.473], [2.272, 6.831, 16.866], [0.531, 6.564, 20.474], [8.64, 4.816, 22.488], [6.523, 8.305, 15.878], [7.195, 8.315, 20.966], [1.949, 4.812, 20.957], [6.835, 8.338, 18.891], [0.507, 2.882, 18.379], [1.99, 9.961, 13.41], [1.675, 8.365, 18.99], [4.531, 10.063, 22.063], [1.827, 1.367, 18.784], [4.068, 3.084, 16.463], [9.841, 6.014, 16.976], [0.792, 6.711, 18.249], [1.948, 1.314, 20.956], [9.784, 6.564, 22.06], [9.707, 1.229, 18.714], [5.828, 4.813, 22.433], [4.019, 4.558, 12.285], [4.532, 6.562, 22.063], [5.783, 3.063, 20.478], [3.123, 8.493, 16.043], [0.524, 7.349, 11.094], [1.45, 4.732, 18.701], [3.386, 8.314, 22.485], [4.818, 8.657, 17.298], [0.579, 1.315, 22.428], [6.987, 1.37, 18.812], [7.022, 10.226, 16.724], [6.856, 3.054, 16.59], [7.166, 3.046, 14.448], [3.059, 10.064, 20.673], [8.308, 10.065, 20.676], [5.827, 8.314, 22.438], [8.272, 8.469, 15.027], [6.838, 6.563, 16.701], [2.714, 3.55, 14.279], [8.191, 4.976, 16.914], [2.138, 9.912, 17.153], [5.334, 3.176, 12.172], [9.079, 4.999, 12.242], [9.446, 3.181, 17.046], [2.99, 5.02, 17.334], [4.846, 7.947, 14.75], [10.082, 7.763, 15.563], [5.813, 6.451, 18.449], [4.669, 6.444, 13.334], [8.661, 10.253, 14.954], [1.445, 2.467, 16.561], [4.404, 6.545, 10.618]]}, "run_times": ["melt and quench of 2 cells with the learned potential PET-MAD, 64 runs (160 atoms): 2,253 to 5,041 s each on 4 vCPUs (AMD EPYC, Intel Xeon).", "r²SCAN relaxation, 128 runs (160 atoms): 98 to 742 s each on 16 vCPUs (AMD EPYC, Intel Xeon).", "HSE06 single point, 4 runs (160 atoms): 437 to 565 s each on 16 vCPUs (AMD EPYC)."]}